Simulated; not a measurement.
{"formula": "Cs2Li2CeS4", "space_group": "C2/m", "property": "effective masses", "method": {"name": "r²SCAN+rVV10 without spin–orbit coupling or phonons, as the bare bands' conductivity masses, averaged over each edge's carriers at 300 K", "program": "The DFT code and BoltzTraP2 26.3.1"}, "notes": ["A carrier's mass is the harmonic mean over directions.", "The distance to the next band is the least at one k-point, among the states within 0.1 eV of the edge.", "A density-of-states mass gives the effective density of states at 300 K, and can lie under the conductivity mass where a band isn't parabolic.", "Values are capped at 50 mₑ. A heavier mass is only rough, and the interpolation's noise can make it far too light.", "Coordinates of k are in the reciprocal axes of the conventional cell.", "The remaining notes are on the crystal's structure and ground state.", "r²SCAN leaves the 4f electron of trivalent Ce at the Fermi level, which can make an insulator a metal. A partly filled 4f shell has several states in r²SCAN, and a calculation can end in one that is up to 0.1 eV per atom above the lowest.", "The gap in r²SCAN+rVV10 is typically 20 to 30% too narrow, by our tests."], "caution": "Some of these results are doubtful; see the notes after them.", "values": {"electron_mass_mₑ": "over 50", "electron_masses_by_direction_mₑ": {"along b": 20, "along c": "over 50", "normal to the bc plane": "over 50"}, "electron_density_of_states_mass_mₑ": 27, "effective_density_of_conduction_states_at_300_K_per_cm3": 3.5e+21, "conduction_bottom_at": "Γ", "distance_to_the_next_conduction_band_eV": 0.01, "hole_mass_mₑ": 1.4, "hole_masses_by_direction_mₑ": {"at 4° from a": 0.94, "along b": 1.8, "at 4° from the normal to the ab plane": 2.1}, "hole_density_of_states_mass_mₑ": 1.4, "effective_density_of_valence_states_at_300_K_per_cm3": 4.3e+19, "valence_top_at": "zone-boundary point k = (1, 0, −0.5)", "distance_to_the_next_valence_band_eV": 0.34}, "structure": {"cell": {"a": 15.05, "b": 4.179, "c": 7.878, "beta": 108.66}, "sites": [["Cs", "4i", 0.1404, 0, 0.5626], ["Li", "4i", 0.3194, 0, 0.014], ["Ce", "2a", 0, 0, 0], ["S", "4i", 0.1897, 0, 0.145], ["S", "4i", 0.4818, 0, 0.2171]], "relaxed_in": "r²SCAN+rVV10", "starting_structure": "a calculated one from the Alexandria database"}, "ground_state": {"method": "r²SCAN+rVV10", "program": "dft", "energy_above_hull_meV_per_atom": 0, "magnetic_order": "none"}, "notes_on_the_results": {"notes": ["Electrons, whose edge lies at Γ: 19.8 mₑ along b, 460 along c and 1300 normal to the bc plane, with a harmonic mean of 56. Their density-of-states mass, with all bands and valleys, is 27.0 mₑ. At the edge's own wavevector, the next band lies 0.13 eV higher. Among the states within 0.1 eV of the edge, that vertical distance falls to about 0.01 eV.", "HSE06 puts the conduction bottom at zone-boundary point k = (0.5, 0.5, 0), so the electrons' masses may differ from these.", "With spin–orbit coupling the conduction bottom is at the zone-boundary point k = (0.5, 0.5, 0), so the electrons' masses may differ from these.", "The conduction band may be cerium's 4f, which r²SCAN misplaces.", "The remaining notes are on the crystal's structure and ground state.", "Its Ce comes out tetravalent, with no moment, which is doubtful in a compound without N, O, F or Cl: in our tests Ce was trivalent in all 30 such compounds that had a gap and a measured structure, though most of their formulas ask for that. So the real crystal, if it exists, may have moments on Ce, and then a narrower gap or none, whatever the method's usual error."], "on_the_method": {"known_error": "We have no test on bands as narrow as its electrons', whose masses depend strongly on the functional, and whose real carriers often hop as small polarons."}}, "run_times": {"this_property": ["r²SCAN+rVV10 single point with band energies, 5 runs (9 atoms, 48 k-points): from 6 s (bands at 72 k-points) to 13 s (bands at 320 k-points) on 16 vCPUs (AMD EPYC), summing to 51 s.", "BoltzTraP2, band interpolation and Boltzmann transport (9 atoms, 11 bands, 448 irreducible k-points): 10 s on 4 vCPUs (Intel Xeon).", "Together these used 14 vCPU-minutes."]}}